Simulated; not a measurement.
{"formula": "SrAgZn11", "space_group": "C2/m", "property": "optical response and colour of a metal", "method": {"name": "r²SCAN", "program": "dft", "known_error": "In our tests on 21 metals, its reflectance near 633 nm missed the measured one by 4 percentage points in the median, but by 19 to 28 in copper, TiN and AuAl₂, and in an earlier test by 38 in VN."}, "notes": ["The spectrum is that of independent particles, without local fields or spin–orbit coupling. The free electrons' damping isn't calculated, but taken as 0.1 eV. The transitions between bands are smeared by 0.1 eV, and their lifetimes, which would smooth peaks and dips, are left out.", "A reflectance is a flat surface's at normal incidence, and the colour is that of its mirror reflection in daylight. They and ε are means over polarisations. The film is free-standing and has that mean ε, and the sunlight is AM1.5G. The sphere is far smaller than the wavelength, and a value for a range is a mean over photon energy.", "The lowest plasmon is taken as the first energy at which ε₁ rises through zero with an ε₂ under 2, or under 5 if that zero is sharp. The strongest peak of energy loss can lie far higher. Over 8 eV ε₁ often grazes zero, so the plasmon can be many eV wide, and another zero could have counted. Its energy hasn't been tested against measurement."], "values": {"unscreened_plasma_energy_of_free_electrons_eV": 6.03, "least_unscreened_plasma_energy_over_polarisations_eV": 5.1, "polarisation_of_plasmon_and_onset": "in the direction in which the crystal conducts best", "lowest_plasmon_eV": 11.34, "interband_onset_eV": null, "reflectance_percent": {"450 nm": 74, "550 nm": 74, "633 nm": 73, "650 nm": 73}, "permittivity_at_633_nm": {"ε1": -18, "ε2": 27}, "interband_ε2": {"0.5 eV": 111, "0.75 eV": 71, "1 eV": 48, "1.25 eV": 35, "1.5 eV": 36, "2 eV": 26, "3 eV": 11, "5 eV": 3.3}, "plasmonic_quality_−ε1/ε2_at_633_nm": 0.67, "colour_CIELAB": {"L*": 89, "a*": 0, "b*": 0, "C*": 1}, "sunlight_absorbed_by_an_opaque_piece_percent": 23, "daylight_through_a_10_nm_film_percent": 15, "width_of_hyperbolic_range_eV": 0.0, "absorption_of_a_small_sphere_in_water_um2_per_um3": {"400 to 700 nm": 10, "700 to 1350 nm": 2.7}, "mean_interband_ε2_from_800_to_2500_nm": 55}, "structure": {"cell": {"a": 5.172, "b": 12.888, "c": 6.846, "beta": 112}, "sites": [["Sr", "2a", 0, 0, 0], ["Ag", "2c", 0, 0, 0.5], ["Zn", "2d", 0, 0.5, 0.5], ["Zn", "4e", 0.25, 0.25, 0], ["Zn", "8j", 0.109, 0.3825, 0.228], ["Zn", "8j", 0.1855, 0.1797, 0.3565]], "relaxed_in": "r²SCAN", "starting_structure": "a calculated one from the Alexandria database"}, "ground_state": {"method": "r²SCAN", "program": "dft", "energy_above_hull_meV_per_atom": 88, "magnetic_order": "none"}, "notes_on_the_results": {"notes": ["The free electrons' plasma energy is 6.03 eV (7.2 along a, 5.6 perpendicular to the ab plane and 5.1 along b). The plasmon is given for light polarised in the direction in which the crystal conducts best. With the transitions between bands, the lowest plasmon lies at 11.34 eV, where that polarisation's ε₁ rises through zero and ε₂, with the free electrons' part, is 0.88.", "For light polarised in the direction in which the crystal conducts best, the ε₂ of the transitions between bands is already over 1 at 0.3 eV, the lowest energy that is looked at, so no onset is given. A clear window, in which it stays under 1 just above the plasmon, is looked for only where the plasmon lies under 5 eV.", "At 633 nm, depending on the polarisation, the reflectance runs from 71 to 74%, a contrast of 3 points.", "The absorption of a small sphere of it in water has no strong, clear peak between 0.5 and 5 eV, but rises to 132 μm² per μm³ by 5 eV. The sphere's plasmon needs ε₁ near −3.5 and a small ε₂."]}, "run_times": {"this_property": ["r²SCAN single point with independent-particle optics (13 atoms, 375 k-points, 152 bands, k·p interpolation between the k-points): 77 s on 16 vCPUs (Intel Xeon)."]}}